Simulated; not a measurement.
{"formula": "YCuSi2", "space_group": "P2_1/m", "property": "optical response and colour of a metal", "method": {"name": "r²SCAN", "program": "dft", "known_error": "In our tests on 21 metals, its reflectance near 633 nm missed the measured one by 4 percentage points in the median, but by 19 to 28 in copper, TiN and AuAl₂, and in an earlier test by 38 in VN."}, "notes": ["The spectrum is that of independent particles, without local fields or spin–orbit coupling. The free electrons' damping isn't calculated, but taken as 0.1 eV. The transitions between bands are smeared by 0.1 eV, and their lifetimes, which would smooth peaks and dips, are left out.", "A reflectance is a flat surface's at normal incidence, and the colour is that of its mirror reflection in daylight. They and ε are means over polarisations. The film is free-standing and has that mean ε, and the sunlight is AM1.5G. The sphere is far smaller than the wavelength, and a value for a range is a mean over photon energy.", "r²SCAN puts the filled d bands of Cu too high, so any transitions from them begin too low, in a true metal by some tenths of an eV.", "The lowest plasmon is taken as the first energy at which ε₁ rises through zero with an ε₂ under 2, or under 5 if that zero is sharp. The strongest peak of energy loss can lie far higher. Over 8 eV ε₁ often grazes zero, so the plasmon can be many eV wide, and another zero could have counted. Its energy hasn't been tested against measurement."], "values": {"unscreened_plasma_energy_of_free_electrons_eV": 3.06, "least_unscreened_plasma_energy_over_polarisations_eV": 2.3, "polarisation_of_plasmon_and_onset": "in the direction in which the crystal conducts best", "lowest_plasmon_eV": 16.31, "interband_onset_eV": null, "reflectance_percent": {"450 nm": 53, "550 nm": 57, "633 nm": 57, "650 nm": 57}, "permittivity_at_633_nm": {"ε1": 0.23, "ε2": 25}, "interband_ε2": {"0.5 eV": 67, "0.75 eV": 52, "1 eV": 43, "1.25 eV": 33, "1.5 eV": 29, "2 eV": 24, "3 eV": 16, "5 eV": 8.8}, "colour_CIELAB": {"L*": 80, "a*": 0, "b*": 4, "C*": 4}, "sunlight_absorbed_by_an_opaque_piece_percent": 41, "daylight_through_a_10_nm_film_percent": 20, "width_of_hyperbolic_range_eV": 0.0, "absorption_of_a_small_sphere_in_water_um2_per_um3": {"400 to 700 nm": 13, "700 to 1350 nm": 4.3}, "mean_interband_ε2_from_800_to_2500_nm": 43}, "structure": {"cell": {"a": 4.055, "b": 3.948, "c": 8.629, "beta": 102.39}, "sites": [["Y", "2e", 0.0916, 0.25, 0.2025], ["Cu", "2e", 0.3543, 0.25, 0.6536], ["Si", "2e", 0.4617, 0.25, 0.9253], ["Si", "2e", 0.7816, 0.25, 0.503]], "relaxed_in": "r²SCAN", "starting_structure": "a calculated one from the Alexandria database"}, "ground_state": {"method": "r²SCAN", "program": "dft", "energy_above_hull_meV_per_atom": 50, "magnetic_order": "none"}, "notes_on_the_results": {"notes": ["The free electrons' plasma energy is 3.06 eV (3.6 along b, 3.1 at 14° from a and 2.3 at 27° from c). The plasmon is given for light polarised in the direction in which the crystal conducts best. With the transitions between bands, the lowest plasmon lies at 16.31 eV, where that polarisation's ε₁ rises through zero and ε₂, with the free electrons' part, is 0.33.", "For light polarised in the direction in which the crystal conducts best, the ε₂ of the transitions between bands is already over 1 at 0.3 eV, the lowest energy that is looked at, so no onset is given. A clear window, in which it stays under 1 just above the plasmon, is looked for only where the plasmon lies under 5 eV.", "At 633 nm, by axis, ε is −3.8 + 27i along b, −3.6 + 25i at 8° from a and 8.1 + 23i nearly perpendicular to the ab plane. Depending on the polarisation, the reflectance runs from 52 to 61%, a contrast of 9 points.", "The absorption of a small sphere of it in water has no strong, clear peak between 0.5 and 5 eV, but rises to 62 μm² per μm³ by 5 eV. The sphere's plasmon needs ε₁ near −3.5 and a small ε₂.", "From 0.3 eV, the lowest energy that is looked at, to 3.92 eV, ε₁ is negative for one polarisation and positive for another. But to count as hyperbolic it has to be larger in size than ε₂ in both, and no such range is 0.05 eV wide. Within that stretch it comes nearest at 0.41 eV, where ε is −34 + 113i along b and 16 + 53i at 39° from c.", "The remaining notes are on the crystal's structure and ground state.", "Another structure of this formula, one from Alexandria in space group Cmcm, lies 12 meV per atom below the crystal."]}, "run_times": {"this_property": ["r²SCAN single point with independent-particle optics (8 atoms, 432 k-points, 216-point k-mesh for the optics, 90 bands, k·p interpolation between the k-points): 75 s on 4 vCPUs (AMD EPYC)."]}}